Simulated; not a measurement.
{"formula": "YAg5Zn2", "space_group": "Immm", "property": "optical response and colour of a metal", "method": {"name": "r²SCAN", "program": "dft", "known_error": "In our tests on 21 metals, its reflectance near 633 nm missed the measured one by 4 percentage points in the median, but by 19 to 28 in copper, TiN and AuAl₂, and in an earlier test by 38 in VN."}, "notes": ["The spectrum is that of independent particles, without local fields or spin–orbit coupling. The free electrons' damping isn't calculated, but taken as 0.1 eV. The transitions between bands are smeared by 0.1 eV, and their lifetimes, which would smooth peaks and dips, are left out.", "A reflectance is a flat surface's at normal incidence, and the colour is that of its mirror reflection in daylight. They and ε are means over polarisations. The film is free-standing and has that mean ε, and the sunlight is AM1.5G. The sphere is far smaller than the wavelength, and a value for a range is a mean over photon energy.", "r²SCAN puts the filled d bands of Ag too high, so any transitions from them begin too low, in a true metal by some tenths of an eV.", "The lowest plasmon is taken as the first energy at which ε₁ rises through zero with an ε₂ under 2, or under 5 if that zero is sharp. The strongest peak of energy loss can lie far higher. Over 8 eV ε₁ often grazes zero, so the plasmon can be many eV wide, and another zero could have counted. Its energy hasn't been tested against measurement."], "structure": {"cell": {"a": 3.794, "b": 7.827, "c": 10.083}, "sites": [["Y", "2a", 0, 0, 0], ["Ag", "2d", 0.5, 0, 0.5], ["Ag", "8l", 0, 0.1968, 0.3574], ["Zn", "4j", 0.5, 0, 0.2372]], "relaxed_in": "r²SCAN", "starting_structure": "a calculated one from the Alexandria database"}, "values": {"unscreened_plasma_energy_of_free_electrons_eV": 5.49, "least_unscreened_plasma_energy_over_polarisations_eV": 5.17, "polarisation_of_plasmon_and_onset": "along b", "lowest_plasmon_eV": 8.93, "interband_onset_eV": null, "reflectance_percent": {"450 nm": 57, "550 nm": 72, "633 nm": 77, "650 nm": 78}, "permittivity_at_633_nm": {"ε1": -15, "ε2": 9.6}, "interband_ε2": {"0.5 eV": 74, "0.75 eV": 62, "1 eV": 44, "1.25 eV": 35, "1.5 eV": 19, "2 eV": 8.8, "3 eV": 5.0, "5 eV": 5.9}, "plasmonic_quality_−ε1/ε2_at_633_nm": 1.5, "colour_CIELAB": {"L*": 88, "a*": -1, "b*": 12, "C*": 12}, "sunlight_absorbed_by_an_opaque_piece_percent": 26, "daylight_through_a_10_nm_film_percent": 40, "width_of_hyperbolic_range_eV": 0.0, "absorption_of_a_small_sphere_in_water_um2_per_um3": {"400 to 700 nm": 32, "700 to 1350 nm": 2.8}, "mean_interband_ε2_from_800_to_2500_nm": 45}, "ground_state": {"method": "r²SCAN", "program": "dft", "energy_above_hull_meV_per_atom": 81, "magnetic_order": "none"}, "notes_on_the_results": {"notes": ["The free electrons' plasma energy is 5.49 eV (5.4 along a, 5.8 along b and 5.2 along c). The plasmon is given for light polarised along b, where the crystal conducts best. That polarisation's ε₁ first rises through zero at 3.83 eV, but with an ε₂ of 5.5 that is too damped to count as a plasmon. The lowest zero that is sharp, or has little loss, is the plasmon at 8.93 eV.", "Up to 8 eV, the mean ε₂ of the transitions between bands has a local peak of 7.5 at 4.5 eV. For light polarised along b, the ε₂ of the transitions between bands is already over 1 at 0.3 eV, the lowest energy that is looked at, so no onset is given. A clear window, in which it stays under 1 just above the plasmon, is looked for only where the plasmon lies under 5 eV.", "At 633 nm, depending on the polarisation, it reflects 75% along a, 79% along b and 77% along c, a contrast of 4 points.", "Between 0.5 and 5 eV, a small sphere of it in water absorbs with its most prominent peak at 3.76 eV, where its cross-section for each volume is 61 μm² per μm³ and ε is −1.1 + 4.8i for the polarisation that absorbs most. By 5 eV that cross-section has risen further, to 86. The sphere's plasmon needs ε₁ near −3.5 and a small ε₂.", "From 3.83 eV to 4.44 eV, ε₁ is negative for one polarisation and positive for another. But to count as hyperbolic it has to be larger in size than ε₂ in both, and no such range is 0.05 eV wide. Within that stretch it comes nearest at 3.96 eV, where ε is −0.57 + 5.1i along a, 0.68 + 5.9i along b and 0.13 + 5.5i along c."]}, "run_times": {"this_property": ["r²SCAN single point with independent-particle optics (8 atoms, 432 k-points, 216-point k-mesh for the optics, 116 bands, k·p interpolation between the k-points): 68 s on 4 vCPUs (Intel Xeon)."]}}